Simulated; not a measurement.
{"formula": "Rb2NaHoF6", "space_group": "I4/m", "property": "effective masses", "method": {"name": "r²SCAN without spin–orbit coupling or phonons, as the bare bands' conductivity masses, averaged over each edge's carriers at 300 K", "program": "Our DFT code and BoltzTraP2 26.3.1"}, "notes": ["A carrier's mass is the harmonic mean over directions.", "The distance to the next band is the least at one k-point, among the states within 0.1 eV of the edge.", "Real 4f levels, which are left out, can lie within the gap, and then take the place of a band edge.", "Coordinates of k are in the reciprocal axes of the conventional cell.", "The remaining notes are on the crystal's structure and ground state.", "Ho is calculated as trivalent, with its 4f electrons held in the core, so their moment and levels are left out. Its PAW file is pslibrary's, regenerated with an added f projector that was set by agreement with VASP.", "The gap in r²SCAN is usually too narrow, but the 4f levels that are left out, above all Pr's and Tb's, can really lie inside a wide gap, and make the real one narrower still."], "caution": "Some of these results are doubtful; see the notes after them.", "values": {"electron_mass_mₑ": 0.51, "electron_masses_by_direction_mₑ": {"in the ab plane": 0.51, "along c": 0.52}, "electron_density_of_states_mass_mₑ": 0.51, "effective_density_of_conduction_states_at_300_K_per_cm3": 9e+18, "conduction_bottom_at": "Γ", "distance_to_the_next_conduction_band_eV": 1.81, "hole_mass_mₑ": 7.6, "hole_masses_by_direction_mₑ": {"in the ab plane": 7.7, "along c": 7.4}, "hole_density_of_states_mass_mₑ": 22, "effective_density_of_valence_states_at_300_K_per_cm3": 2.7e+21, "valence_top_at": "zone-boundary point k = (0, 0, 1)", "distance_to_the_next_valence_band_eV": 0.0}, "structure": {"cell": {"a": 6.21, "c": 8.842}, "sites": [["Rb", "4d", 0, 0.5, 0.25], ["Na", "2a", 0, 0, 0], ["Ho", "2b", 0, 0, 0.5], ["F", "4e", 0, 0, 0.2569], ["F", "8h", 0.2311, 0.2824, 0]], "relaxed_in": "r²SCAN", "starting_structure": "a calculated one from the Materials Project"}, "ground_state": {"method": "r²SCAN", "program": "our DFT code", "energy_above_hull_meV_per_atom": 0, "magnetic_order_without_4f_moments": "none"}, "notes_on_the_results": {"notes": ["The valence band comes within 0.02 eV of its top at Γ too."], "on_the_method": {"known_error": "We have no test on bands as narrow as its holes', whose masses depend strongly on the functional, and whose real carriers often hop as small polarons."}}, "run_times": {"this_property": ["Our DFT code, r²SCAN single point with band energies, 2 runs (10 atoms, 4×4×4 k-mesh): 5 s (bands at 1 k-point) and 11 s (bands at 48 k-points) on 4 vCPUs (AMD EPYC).", "Our DFT code, r²SCAN single point with band energies, 4 runs (10 atoms, 4×4×4 k-mesh): from 8 s (bands at 261 k-points) to 10 s (bands at 320 k-points) on 16 vCPUs (AMD EPYC), summing to 36 s.", "BoltzTraP2, band interpolation and Boltzmann transport (10 atoms, 10 bands, 562 irreducible k-points): 8 s on 4 vCPUs (AMD EPYC).", "Together these used 11 vCPU-minutes."]}}